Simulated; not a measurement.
{"formula": "Hf4Zn3In", "space_group": "Pmmm", "property": "Bader charges", "method": {"name": "r²SCAN, with Bader's analysis of the density", "program": "our DFT code", "known_error": "In our tests on over 100 crystals, our DFT code's and VASP's mean charges of an element differed by 0.01 e in the median, and by about 0.3 e at most, in perchlorates, where our DFT code's match a calculation with all the electrons."}, "notes": ["Sites are numbered by element in the order of the structure's list, and are given only where an element's atoms differ by 0.05 e or more.", "A Bader charge is not an oxidation state: in a salt it's usually smaller, and in an alloy it also counts how the atoms share the space.", "Our own script averages the atoms' charges, and gives any maximum of the density on a bond between two like atoms of a non-metal or metalloid to those atoms.", "Electrons between the atoms, as in an electride, count as an atom's unless the density has a maximum there.", "The values leave out spin–orbit coupling."], "caution": "The crystal's structure or ground state is in some doubt; see the notes after the results.", "structure": {"cell": {"a": 3.953, "b": 4.354, "c": 8.682}, "sites": [["Hf", "1a", 0, 0, 0], ["Hf", "1c", 0, 0, 0.5], ["Hf", "2r", 0, 0.5, 0.2402], ["Zn", "1f", 0.5, 0.5, 0], ["Zn", "2s", 0.5, 0, 0.2439], ["In", "1h", 0.5, 0.5, 0.5]], "relaxed_in": "r²SCAN", "starting_structure": "a calculated one from the Alexandria database"}, "values": {"mean_charges_e": {"Hf": 0.93, "Zn": -0.9, "In": -1.04}, "charges_of_unlike_sites_e": {"Zn1": -0.95, "Zn2": -0.87}, "mean_basin_volumes_Å3": {"Hf": 17.2, "Zn": 18.9, "In": 23.7}}, "ground_state": {"method": "r²SCAN", "program": "our DFT code", "energy_above_hull_meV_per_atom": 65, "magnetic_order": "none"}, "notes_on_the_results": {"notes": ["The remaining notes are on the crystal's structure and ground state.", "The crystal's relaxation moved far from the starting structure."]}, "run_times": {"this_property": ["Our DFT code, r²SCAN single point with Bader charges (8 atoms, 576 k-points): 40 s on 4 vCPUs (Intel Xeon)."]}}